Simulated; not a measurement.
{"formula": "Sr6ZnN", "space_group": "C2/m", "property": "magnetic ground state among collinear orders", "method": {"name": "r²SCAN+rVV10", "program": "dft", "known_error": "On metals with no moment on V to Ni or in an f shell in our tests, it told rightly whether a magnet has a net moment or is an antiferromagnet in 4 of 7, gave moments to 7 of 18 that have no magnetic order, and made weak magnets' moments several times too large. Its competing phases and elements may have used any of our builds. Put on one zero, their energies agreed within 0.13 meV per atom in nine of ten, but about one magnetic run in fifty ended in another state."}, "notes": ["The moments are spins alone, and a site's is that within a sphere whose radius is about 0.4 of its atom's shortest bond.", "A label such as Sr2 counts that element's sites, in the structure's order.", "The polarisation is averaged over about 0.1 eV."], "caution": "Some of these results are doubtful; see the notes after them.", "values": {"magnetic_order": "ferromagnetic", "kind_of_order_is_decided_in_this_method": false, "net_moment_μB_per_formula_unit": 1.07, "magnetisation_T": 0.04, "site_moments_μB": {"Sr2": 0.03, "N": 0.04}, "spin_polarisation_at_fermi_level_percent": 18, "list_of_orders": [{"order": "parallel spins", "energy_meV_per_magnetic_atom": 0}, {"order": "no moments", "energy_meV_per_magnetic_atom": 10.5}]}, "structure": {"cell": {"a": 7.64, "b": 12.106, "c": 7.032, "beta": 104.39}, "sites": [["Sr", "4i", 0.2408, 0, 0.6807], ["Sr", "8j", 0.1707, 0.3478, 0.742], ["Zn", "2a", 0, 0, 0], ["N", "2d", 0, 0.5, 0.5]], "relaxed_in": "r²SCAN+rVV10", "starting_structure": "a calculated one from the Alexandria database"}, "ground_state": {"method": "r²SCAN+rVV10", "program": "dft", "energy_above_hull_meV_per_atom": 71}, "notes_on_the_results": {"notes": ["By their coarse meshes of k-points, the list's energies can be several meV off.", "The magnetic order is undecided, since a rougher run with opposed spins, which are slight within the atomic spheres, ended near or below parallel spins and wasn't followed up. The values are for the lowest of the other states. DFT often gives a metal weak moments that the real one lacks, so this one's may not be real.", "No state is clearly lower than this one, of those found from seven collinear starts. The list's distances and energies, per magnetic atom, are from rougher runs with fewer k-points, on the structure relaxed from parallel spins. With the two compared states relaxed and with the full k-points, the best other state lies 11.2 meV per magnetic atom higher. Most of the moment lies outside the spheres of the atoms that count as magnetic, so these energies aren't couplings between those atoms' spins. One rougher run, whose opposed spins are slight within the atomic spheres, ended 1.2 meV per magnetic atom below parallel spins, and isn't counted among the other states. So parallel spins may lead by less or not at all. The atoms that count as magnetic here are 2/3 of the Sr and all of the N."]}}